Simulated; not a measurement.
{"subject": "A step of wet etching: the Si–H bond of SiH₂(GeH₃)–H, attacked in water by water, helped by H₃PO₄, with 3 further water molecules", "context": "The cluster is a free molecule that stands for one site of SiGe, with no lattice to hold it. The etchant is met in hot phosphoric acid. Clusters and etchants are crossed systematically, so this needn't be a workable etch, and one step's rate isn't a film's etch rate.", "cluster_smiles": "[GeH3][SiH2:1][H:2]", "etchant_smiles": "[OH2:3].OP(O)(O)=O", "numbered_atoms": "1 is the centre, 2 leaves it, and 3 or an atom like it attacks. Protons on N, O, S and halogens are free to move, so the names are of the starting forms.", "total_charge": 0, "method": {"search": "A learned potential (OrbMol-v2), with a correction for the solvent that we fitted to DFT, searched at random for the complexes, intermediates and saddles, with protons passing directly or by way of the other molecules. It kept only paths on which the named etchant breaks the named bond, though a water may bind the centre too, and which leave the cluster's other bonds whole. So an attack by another of the molecules, on another bond or on a capping group may be faster. Most of that search ran on a quicker network that we taught to copy the potential, which then refined the lowest. All structures are closed shells, so no path by way of radicals, or of the solid's own electrons and holes, was searched.", "structures_and_vibrations": "B3LYP-D4 in PySCF, in a C-PCM continuum of water with SMD's radii (but at least 2 Å for metals), then converged the lowest candidates, followed each saddle downhill to both its ends by relaxations in short steps, and gave the vibrations, by differences of its forces. Its basis is def2-SVP on H to F, and def2-TZVP on heavier atoms without the main groups' f functions, with diffuse functions on N, chalcogens and halogens. Every structure, vibration and energy here is from DFT or beyond. ", "energies": "Final energies are single points by PySCF, in the def2-TZVPD basis with density fitting, in SMD's continuum of water at 25 °C, with SMD18's radii for Br and I and at least 2 Å for each metal. Elements past Kr have def2's scalar-relativistic core potentials, and there is no other relativity, no spin–orbit coupling and no counterpoise correction. The second continuum is C-PCM, with 1.2 times the van der Waals radii (1.32 Å for H, and at least 2.4 Å for metals) and no surface tensions. The values in a vacuum are on the same structures. There most ions with two or more negative charges don't bind their last electrons, which only the basis holds in. CCSD(T) is a composite estimate of its basis limit in a vacuum, with ωB97M-V's solvation energy added: Hartree–Fock in quadruple zeta, MP2's correlation extrapolated from triple and quadruple zeta (both by PySCF), and Psi4's DLPNO-CCSD(T) less its local MP2 in triple zeta, with its normal cut-offs, but for a tight one on pairs and looser ones on triples. The bases are jun-cc-pV(n+d)Z for H, B to F and Al to Cl, cc-pwCVnZ for the d block, and aug-cc-pwCVnZ less its highest diffuse shell for the heavier p block, with core potentials from Cu on. The d block's outer cores and the heavier p block's d shells are correlated, and other cores are frozen. On 14 small reactions of ours, the local approximation was 0.014 eV (0.6% of their mean size) from canonical CCSD(T) on average, and at most 0.04 eV (3%), and bound every complex a little too weakly.", "charges_and_bond_orders": "Charges, Wiberg's bond orders (both in intrinsic atomic orbitals) and frontier levels are ωB97M-V's in SMD. Atoms are numbered by their lines in that point's own structure, and angles are in degrees.", "free_energies": "A free energy adds to each method's energy the zero-point and thermal terms of a rigid rotor and harmonic oscillator, with Grimme's free-rotor entropy for soft modes, at 1 mol/L. Each state is the lowest arrangement that was found for it, with no symmetry number or entropy of conformers, so values are for one bond. Changes of conformer and of hydrogen bonds, the moves of protons away from an intermediate's centre or within the reactants' and products' complexes, and a metal's uptake of water are all taken to be fast.", "barriers_and_rates": "The barrier is the largest rise in free energy along the path, from the separate reactants, their complex, or any intermediate that is reached before that rise's top. B3LYP-D4, with estimated thermal terms, judges which minima off the path are so reached. But where such a minimum seemed deep enough to raise the barrier, and its way in lay within about 30 kJ/mol of that top, ωB97M-V at 25 °C settles it for all methods. Every method's barrier is along the path that is lowest by ωB97M-V, which needn't be its own lowest. Rates are Eyring's, with no tunnelling or recrossing. The continuum is that of pure water at 25 °C at every temperature, which is a rough stand-in for a hot or concentrated bath, and its own entropy is counted in the energy. Bringing molecules together costs a gas's entropy here, so a barrier from the separate reactants probably grows too fast with temperature, by roughly 15 kJ/mol in 100 K, and these rates give no reliable activation energy."}, "known_errors": "These calculations missed their check against measurements, in every method. On 31 measured rates of molecules in water, ωB97M-V's barriers are 13 kJ/mol (17%) off on average, which is over a hundredfold in rate. It orders 49 of 53 clearly different pairs of molecules' rates rightly, but its differences are about as far off as the measured ones are large. Against 19 etch rates of Si, Ge and their compounds, each taken as one site's barrier, it's 27 kJ/mol (30%) off, and orders only 16 of 21 clear pairs rightly, so it doesn't predict selectivities. Its 22 activation energies are 30 kJ/mol (51%) too low on average. No molecule tested an oxidation, fluoride's attack on Si, or any bond of Si or Ge but Si–O, and nothing tested HfO₂, ZrO₂, a low-k film or any III–V compound but AlN. For Si–Si and Si–H bonds, ωB97M-V's barriers are 4 kJ/mol (5%) off on average against five etch rates of silicon, in baths with no oxidant. Water's own path also runs in such a bath, so a barrier above water's doesn't mean that this etchant slows the step. In our own tests, three new searches in place of the one, with an earlier and less thorough way of following them up, moved 102 barriers by 4 kJ/mol (6%) on average, 13 of them by over 10, and by at most 26. Converging and vibrating the structures again in a triple-zeta basis on every atom moved 21 smaller cases' barriers by 1.2 kJ/mol (1.4%) on average, and by at most 4. The forces leave out the grid's response. Adding it, on a finer grid, moved 34 structures' free energies by 0.3 kJ/mol on average (0.4% of a typical barrier), and by at most 3.", "separate_reactants": {"about": "The zero of every level is the cluster alone at 1 mol/L, and the etchant together with its waters at 1 mol/L, each in the continuum.", "cluster": {"centre": "Si1", "centre's_charge": 0.43, "centre's_neighbours": [{"atoms": "Si1–H3", "group": "H, which leaves", "length_ang": 1.486, "bond_order": 0.96, "charge": -0.13}, {"atoms": "Si1–Ge2", "group": "GeH₃", "length_ang": 2.39, "bond_order": 1.01, "charge": 0.23, "angle_from_the_leaving_atom": 110}, {"atoms": "Si1–H4", "group": "H", "length_ang": 1.486, "bond_order": 0.96, "charge": -0.13, "angle_from_the_leaving_atom": 109}, {"atoms": "Si1–H5", "group": "H", "length_ang": 1.486, "bond_order": 0.96, "charge": -0.13, "angle_from_the_leaving_atom": 109}], "highest_filled_eV": -10.049, "lowest_empty_eV": 1.314}, "etchant_with_its_waters": {"molecules": "H₃PO₄ + 4 H₂O", "highest_filled_eV": -11.133}}, "mechanism": "direct: no adduct of the new group was found to lie on the path", "lowest_path_found": [{"point": "the reactants' complex", "molecules": "H₃PO₄ + GeSiH₆ + 4 H₂O", "free_energy_at_25_C_kJ_per_mol": {"ωB97M-V": 26.3, "PBE0-D3(BJ)": 23.9, "r²SCAN-D4": 26.6, "LC-ωPBE-D3(BJ)": 24.0, "ωB97M-V in C-PCM": 39.6}, "energy_without_thermal_terms_by_ωB97M-V_kJ_per_mol": -24.2, "centre": "Si2", "centre's_charge": 0.43, "centre's_neighbours": [{"atoms": "Si2–H3", "group": "H, which leaves", "length_ang": 1.483, "bond_order": 0.96, "charge": -0.14}, {"atoms": "Si2–Ge1", "group": "GeH₃", "length_ang": 2.389, "bond_order": 1.01, "charge": 0.21, "angle_from_the_leaving_atom": 111}, {"atoms": "Si2–H16", "group": "H", "length_ang": 1.484, "bond_order": 0.96, "charge": -0.13, "angle_from_the_leaving_atom": 109}, {"atoms": "Si2–H17", "group": "H", "length_ang": 1.488, "bond_order": 0.96, "charge": -0.13, "angle_from_the_leaving_atom": 108}], "imaginary_modes_counted_as_real_per_cm": ["14i"]}, {"point": "saddle 1", "what": "Between the two ends of its descents, Si2–O11 forms, Si2–H3 breaks, H19 moves from O4 to O9, H20 moves from O5 to O10, H23 moves from O10 to H3 and H26 moves from O11 to O4.", "unstable_mode_per_cm": "738i", "that_mode_mostly_changes": ["O10–H23", "H3–H23"], "free_energy_at_25_C_kJ_per_mol": {"ωB97M-V": 138.1, "PBE0-D3(BJ)": 126.6, "r²SCAN-D4": 119.4, "LC-ωPBE-D3(BJ)": 132.8, "ωB97M-V in C-PCM": 146.8}, "energy_without_thermal_terms_by_ωB97M-V_kJ_per_mol": 87.2, "centre": "Si2", "centre's_charge": 0.67, "centre's_neighbours": [{"atoms": "Si2–H3", "group": "H₂, which leaves", "length_ang": 1.737, "bond_order": 0.38, "charge": -0.2}, {"atoms": "Si2–Ge1", "group": "GeH₃", "length_ang": 2.389, "bond_order": 0.98, "charge": 0.22, "angle_from_the_leaving_atom": 88}, {"atoms": "Si2–O11", "group": "OH₂", "length_ang": 1.951, "bond_order": 0.37, "charge": -0.71, "hydrogen_bonds_accepted": 0, "angle_from_the_leaving_atom": 174}, {"atoms": "Si2–H16", "group": "H", "length_ang": 1.477, "bond_order": 0.93, "charge": -0.13, "angle_from_the_leaving_atom": 85}, {"atoms": "Si2–H17", "group": "H", "length_ang": 1.471, "bond_order": 0.93, "charge": -0.14, "angle_from_the_leaving_atom": 91}], "other_changing_bonds": [{"atoms": "H3–H23", "length_ang": 0.955, "bond_order": 0.44}, {"atoms": "O4–H26", "length_ang": 1.542, "bond_order": 0.18}, {"atoms": "O5–H20", "length_ang": 1.537, "bond_order": 0.18}, {"atoms": "O10–H20", "length_ang": 1.025, "bond_order": 0.66}, {"atoms": "O10–H23", "length_ang": 1.306, "bond_order": 0.35}, {"atoms": "O11–H26", "length_ang": 1.027, "bond_order": 0.65}]}, {"point": "the products' complex", "molecules": "H₃PO₄ + GeSiH₆O + H₂ + 3 H₂O", "free_energy_at_25_C_kJ_per_mol": {"ωB97M-V": -24.8, "PBE0-D3(BJ)": -18.6, "r²SCAN-D4": -27.0, "LC-ωPBE-D3(BJ)": -23.8, "ωB97M-V in C-PCM": -24.6}, "energy_without_thermal_terms_by_ωB97M-V_kJ_per_mol": -55.4, "centre": "Si2", "centre's_charge": 0.88, "centre's_neighbours": [{"atoms": "Si2–H3", "group": "H₂, which leaves", "length_ang": 3.502, "bond_order": 0, "charge": 0.0}, {"atoms": "Si2–Ge1", "group": "GeH₃", "length_ang": 2.397, "bond_order": 0.96, "charge": 0.17}, {"atoms": "Si2–O10", "group": "OH", "length_ang": 1.669, "bond_order": 0.74, "charge": -0.88, "hydrogen_bonds_accepted": 1}, {"atoms": "Si2–H16", "group": "H", "length_ang": 1.486, "bond_order": 0.91, "charge": -0.16}, {"atoms": "Si2–H17", "group": "H", "length_ang": 1.485, "bond_order": 0.93, "charge": -0.16}], "imaginary_modes_counted_as_real_per_cm": ["66i"]}], "barrier": {"at_25_C_kJ_per_mol": {"ωB97M-V": 138.1, "PBE0-D3(BJ)": 126.6, "r²SCAN-D4": 119.4, "LC-ωPBE-D3(BJ)": 132.8, "ωB97M-V in C-PCM": 146.8}, "range_over_the_methods_kJ_per_mol": 27.4, "that_range_as_percent_of_ωB97M-V's_barrier": 20, "by_ωB97M-V_it_runs": "from the separate reactants to saddle 1", "its_parts_by_ωB97M-V_kJ_per_mol": {"energy_in_a_vacuum": 91.4, "the_continuum": -4.2, "zero_point_energy": -0.4, "thermal_enthalpy": -1.7, "minus_T_times_entropy": 53.0}, "the_same_rise_by_the_structures'_B3LYP-D4_kJ_per_mol": 137.0}, "rates": [{"celsius": 25, "barrier_by_ωB97M-V_kJ_per_mol": 138.1, "log10_of_the_rate_per_second_with_1_mol_per_L_of_etchant": {"ωB97M-V": -11.4, "PBE0-D3(BJ)": -9.4, "r²SCAN-D4": -8.1, "LC-ωPBE-D3(BJ)": -10.5, "ωB97M-V in C-PCM": -12.9}, "log10_of_the_dilute_rate_constant_from_the_separate_reactants_by_ωB97M-V_L_per_mol_s": -11.4}, {"celsius": 80, "barrier_by_ωB97M-V_kJ_per_mol": 148.5, "log10_of_the_rate_per_second_with_1_mol_per_L_of_etchant": {"ωB97M-V": -9.1, "PBE0-D3(BJ)": -7.4, "r²SCAN-D4": -6.3, "LC-ωPBE-D3(BJ)": -8.3, "ωB97M-V in C-PCM": -10.4}}, {"celsius": 160, "barrier_by_ωB97M-V_kJ_per_mol": 163.8, "log10_of_the_rate_per_second_with_1_mol_per_L_of_etchant": {"ωB97M-V": -6.8, "PBE0-D3(BJ)": -5.4, "r²SCAN-D4": -4.5, "LC-ωPBE-D3(BJ)": -6.2, "ωB97M-V in C-PCM": -7.8}}], "net_reaction": {"about": "That bond's reaction with the neutral reagent, between separate molecules in the continuum with no explicit water, each at 1 mol/L but for water, which is pure. Against eight measured equilibria, ωB97M-V's net reactions are 28 kJ/mol (109%) too favourable for the four in which HF replaces a borate's OH, and 6 (47%) off on average for the rest.", "smiles": "O + [SiH3][GeH3] >> O[SiH2][GeH3] + [H][H]", "free_energy_at_25_C_kJ_per_mol": {"ωB97M-V": -49.7, "PBE0-D3(BJ)": -42.6, "r²SCAN-D4": -54.0, "LC-ωPBE-D3(BJ)": -45.7, "CCSD(T)": -48.7, "ωB97M-V in C-PCM": -57.1}, "energy_without_thermal_terms_by_ωB97M-V_kJ_per_mol": -37.5}, "other_saddles_or_held_points": {"about": "These are the structures' own B3LYP-D4 energies, with no thermal terms, above the reactants' complex. None is on the paths above.", "list": [{"between": ["the reactants' complex", "an adduct"], "is_a_saddle": true, "energy_kJ_per_mol": 125.4, "changing_bonds_ang": ["O–H 1.41", "O–H 1.19", "O–H 1.22", "O–H 1.07"]}, {"between": ["the products' complex", "an adduct"], "is_a_saddle": true, "energy_kJ_per_mol": 128.7, "changing_bonds_ang": ["Si–H 1.75", "H–H 1.12", "O–H 1.12"]}]}, "starts_in_the_search": 10222, "series": ["Si–H, with H or GeH₃ on the centre, in which what changes is the number of GeH₃ groups on the centre", "Si(GeH₃)–H, with H or OH on the centre, in which what changes is the number of OH groups on the centre", "Si(GeH₃)–H, with H or F on the centre, in which what changes is the number of F groups on the centre", "SiH₂(GeH₃)–H with each etchant"], "structures_ang": {"the separate cluster": ["Si -0.064 -1.006 -0.659", "Ge 0.063 0.990 0.649", "H -1.444 -1.201 -1.174", "H 0.865 -0.924 -1.816", "H 0.305 -2.189 0.162", "H -0.323 2.220 -0.197", "H 1.495 1.201 1.182", "H -0.896 0.911 1.854"], "the reactants' complex": ["Ge -2.182 0.396 -1.769", "Si -2.052 2.031 -0.032", "H -0.682 2.588 0.079", "O 2.293 2.575 0.046", "O 2.646 0.336 1.272", "P 1.608 -0.781 0.922", "O 1.602 -0.992 -0.643", "O 0.222 -0.167 1.330", "O 1.941 -2.066 1.587", "O -1.747 -1.826 1.399", "O 1.497 1.170 -2.196", "O -0.067 -3.898 1.899", "H -3.654 0.027 -2.049", "H -1.416 -0.894 -1.426", "H -1.582 0.970 -3.072", "H -2.456 1.458 1.277", "H -2.981 3.147 -0.356", "H 1.965 2.229 -0.816", "H 1.545 3.066 0.422", "H 2.504 1.248 0.826", "H 1.508 -0.179 -1.220", "H -0.577 -0.808 1.322", "H -1.252 -2.668 1.581", "H -2.125 -1.933 0.512", "H 2.157 1.121 -2.906", "H 0.653 1.350 -2.643", "H 0.714 -3.296 1.834", "H -0.081 -4.202 2.819"], "saddle 1": ["Ge 1.875 0.786 1.906", "Si 0.010 1.903 0.918", "H -0.882 1.589 2.375", "O 1.311 0.365 -2.234", "O -0.905 -2.245 1.200", "P -0.508 -2.155 -0.249", "O -1.669 -1.360 -0.991", "O -0.522 -3.639 -0.890", "O 0.847 -1.604 -0.587", "O -1.960 -0.384 2.610", "O 0.886 2.411 -0.750", "O -1.059 -0.422 -3.391", "H 2.458 1.687 3.017", "H 2.987 0.509 0.876", "H 1.437 -0.540 2.552", "H -0.234 3.326 1.231", "H -0.992 1.167 0.129", "H 2.187 0.274 -2.639", "H 1.194 -0.420 -1.612", "H -1.525 -1.115 2.039", "H -1.456 -1.030 -1.917", "H -1.329 -4.142 -0.690", "H -1.326 0.745 2.436", "H -1.804 -0.632 3.537", "H 1.664 2.993 -0.692", "H 1.124 1.633 -1.377", "H -1.625 0.324 -3.643", "H -0.186 -0.023 -3.163"], "the products' complex": ["Ge 0.812 -2.472 -1.033", "Si 0.639 -1.904 1.289", "H 4.037 -2.630 0.847", "O -3.688 2.275 -0.135", "O 1.128 2.607 -0.747", "P -0.218 2.116 -0.362", "O -0.372 1.707 1.154", "O -0.584 0.839 -1.211", "O -1.316 3.210 -0.571", "O 1.183 -0.354 1.589", "O -2.785 -0.360 -0.372", "O 3.050 0.808 0.118", "H 1.841 -1.568 -1.740", "H -0.542 -2.317 -1.754", "H 1.270 -3.937 -1.196", "H 1.399 -2.875 2.119", "H -0.777 -1.916 1.736", "H -4.323 2.488 -0.837", "H -3.526 1.307 -0.212", "H 2.466 1.525 -0.228", "H 0.194 0.912 1.412", "H -2.276 2.894 -0.411", "H 1.971 0.001 1.079", "H -1.405 0.342 -0.914", "H -3.192 -0.980 -0.998", "H -2.648 -0.870 0.443", "H 3.929 -2.108 0.303", "H 3.736 1.260 0.632"]}, "run_times": ["search by a learned potential (OrbMol-v2) plus a model of solvation (28 atoms): 947 s on 32 vCPUs (AMD EPYC).", "convergence of saddles, with the descents to their ends, by B3LYP-D4 in C-PCM water, in PySCF, 3 runs (28 atoms): 1,011 to 1,197 s each on 8 vCPUs (AMD EPYC, Intel Xeon).", "relaxation of the lowest candidates by B3LYP-D4 in C-PCM water, in PySCF, 3 runs (20 to 28 atoms): 182 to 650 s each on 8 vCPUs (AMD EPYC, Intel Xeon).", "vibrations by B3LYP-D4 in C-PCM water, in PySCF, 3 runs (28 atoms): 649 to 1,212 s each on 32 vCPUs (AMD EPYC, Intel Xeon).", "def2-TZVPD single points in PySCF, in four functionals in SMD water, and in ωB97M-V also in C-PCM and a vacuum, 5 runs (28 atoms): 587 to 663 s each on 8 vCPUs (Intel Xeon).", "search by a learned potential (OrbMol-v2) plus a model of solvation, 4 runs (2 to 9 atoms): 10 to 30 s each on 4 vCPUs (AMD EPYC).", "relaxation of the lowest candidates by B3LYP-D4 in C-PCM water, in PySCF, 4 runs (2 to 9 atoms): 12 to 38 s each on 4 vCPUs (AMD EPYC).", "vibrations by B3LYP-D4 in C-PCM water, in PySCF, 4 runs (2 to 9 atoms): 4 to 129 s each on 4 vCPUs (AMD EPYC).", "search by a learned potential (OrbMol-v2) plus a model of solvation (20 atoms): 636 s on 16 vCPUs (Intel Xeon).", "vibrations by B3LYP-D4 in C-PCM water, in PySCF (20 atoms): 343 s on 16 vCPUs (AMD EPYC).", "def2-TZVPD single points in PySCF, in four functionals in SMD water, and in ωB97M-V also in C-PCM and a vacuum, 5 runs (2 to 20 atoms): 5 to 464 s each on 4 vCPUs (AMD EPYC, Intel Xeon)."]}